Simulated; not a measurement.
{"formula": "BaGa4Se7", "space_group": "Pmn2_1", "property": "band gap", "method": {"name": "HSE06, without phonons or spin–orbit coupling, but for the values that name the coupling", "program": "dft", "known_error": "In our tests on 150 semiconductors to which it gave 1 to 4 eV, HSE06 missed the measured gap by 0.3 eV on average, and was up to about 1 eV too narrow in ionic ones."}, "notes": ["In our tests on 16 gaps under 4 eV, HSE06 with the coupling was 0.2 eV narrower than measured on average, and it can be 1 eV narrower in an ionic crystal."], "structure": {"cell": {"a": 15.383, "b": 6.51, "c": 6.217}, "sites": [["Ba", "2a", 0, 0.157, 0], ["Ga", "4b", 0.1204, 0.6698, 0.3649], ["Ga", "4b", 0.2487, 0.1849, 0.3816], ["Se", "2a", 0, 0.8686, 0.4893], ["Se", "4b", 0.1119, 0.321, 0.4799], ["Se", "4b", 0.1127, 0.6895, 0.9804], ["Se", "4b", 0.2423, 0.1775, 0.9857]], "relaxed_in": "r²SCAN+rVV10", "starting_structure": "a calculated one from the Alexandria database"}, "values": {"band_gap_eV": 2.7, "gap_type": "direct", "valence_top_at": "Γ", "conduction_bottom_at": "Γ", "least_direct_gap_eV": 2.7, "band_gap_with_spin_orbit_eV": 2.64}, "measured": ["Measured on BaGa4Se7 (Pc): band gap 2.64 eV.", "Measured on BaGa4Se7 (phase not stated): band gap 2.73 eV (direct)."], "ground_state": {"method": "r²SCAN+rVV10", "program": "dft", "energy_above_hull_meV_per_atom": 3, "band_gap_eV": 2.19, "magnetic_order": "none"}, "notes_on_the_results": {"notes": ["The gap with spin–orbit coupling is HSE06's, less the 0.06 eV that the coupling takes from the gap in r²SCAN on this structure."]}, "run_times": {"this_property": ["HSE06 single point with band energies (24 atoms, 18 k-points, bands at 7 k-points): 81 s on 32 vCPUs (Intel Xeon).", "r²SCAN single point (24 atoms, 18 k-points): 2.1 min on 4 vCPUs (Intel Xeon).", "r²SCAN single point (24 atoms, 60 k-points): 34 s on 16 vCPUs (Intel Xeon).", "r²SCAN single point with band energies (24 atoms, 18 k-points, bands at 36 k-points): 49 s on 16 vCPUs (Intel Xeon).", "r²SCAN single point with band energies, 2 runs (24 atoms, 18 k-points): 2.5 min (bands at 4 k-points) and 2.9 min (bands at 7 k-points) on 4 vCPUs (Intel Xeon).", "r²SCAN+SOC single point with band energies (24 atoms, 18 k-points, with a search for the band edges over many further k-points): 4.5 min on 16 vCPUs (Intel Xeon).", "Together these used 2.8 vCPU-hours.", "Of these, the runs added for a study of the band edges with spin–orbit coupling (methods run: r²SCAN, r²SCAN+SOC) used 2.1 vCPU-hours.", "A calculation may also rest on runs that weren't added for it."]}}